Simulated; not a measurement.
{"formula": "Ba2PdAu3Ge4", "space_group": "P-4m2", "property": "optical response and colour of a metal", "method": {"name": "r²SCAN", "program": "dft", "known_error": "In our tests on 21 metals, its reflectance near 633 nm missed the measured one by 4 percentage points in the median, but by 19 to 28 in copper, TiN and AuAl₂, and in an earlier test by 38 in VN."}, "notes": ["The spectrum is that of independent particles, without local fields or spin–orbit coupling. The free electrons' damping isn't calculated, but taken as 0.1 eV. The transitions between bands are smeared by 0.1 eV, and their lifetimes, which would smooth peaks and dips, are left out.", "A reflectance is a flat surface's at normal incidence, and the colour is that of its mirror reflection in daylight. They and ε are means over polarisations. The film is free-standing and has that mean ε, and the sunlight is AM1.5G. The sphere is far smaller than the wavelength, and a value for a range is a mean over photon energy.", "r²SCAN puts the filled d bands of Au too high, so any transitions from them begin too low, in a true metal by some tenths of an eV.", "The lowest plasmon is taken as the first energy at which ε₁ rises through zero with an ε₂ under 2, or under 5 if that zero is sharp. The strongest peak of energy loss can lie far higher. Over 8 eV ε₁ often grazes zero, so the plasmon can be many eV wide, and another zero could have counted. Its energy hasn't been tested against measurement."], "structure": {"cell": {"a": 4.616, "c": 10.498}, "sites": [["Ba", "2g", 0, 0.5, 0.2497], ["Pd", "1a", 0, 0, 0], ["Au", "1b", 0.5, 0.5, 0], ["Au", "2g", 0, 0.5, 0.6258], ["Ge", "1c", 0.5, 0.5, 0.5], ["Ge", "1d", 0, 0, 0.5], ["Ge", "2g", 0, 0.5, 0.8833]], "relaxed_in": "r²SCAN", "starting_structure": "a calculated one from the Alexandria database"}, "values": {"unscreened_plasma_energy_of_free_electrons_eV": 4.55, "least_unscreened_plasma_energy_over_polarisations_eV": 2.84, "polarisation_of_plasmon_and_onset": "across c", "lowest_plasmon_eV": 12.06, "interband_onset_eV": null, "reflectance_percent": {"450 nm": 41, "550 nm": 53, "633 nm": 53, "650 nm": 54}, "permittivity_at_633_nm": {"ε1": -3.3, "ε2": 13}, "interband_ε2": {"0.5 eV": 59, "0.75 eV": 29, "1 eV": 32, "1.25 eV": 23, "1.5 eV": 16, "2 eV": 13, "3 eV": 8.8, "5 eV": 7.1}, "plasmonic_quality_−ε1/ε2_at_633_nm": 0.25, "colour_CIELAB": {"L*": 77, "a*": -2, "b*": 10, "C*": 10}, "sunlight_absorbed_by_an_opaque_piece_percent": 40, "daylight_through_a_10_nm_film_percent": 35, "width_of_hyperbolic_range_eV": 0.0, "absorption_of_a_small_sphere_in_water_um2_per_um3": {"400 to 700 nm": 24, "700 to 1350 nm": 6.2}, "mean_interband_ε2_from_800_to_2500_nm": 29}, "ground_state": {"method": "r²SCAN", "program": "dft", "energy_above_hull_meV_per_atom": 22, "magnetic_order": "none"}, "notes_on_the_results": {"notes": ["The free electrons' plasma energy is 4.55 eV (5.2 across c and 2.8 along c). The plasmon is given for light polarised across c, where the crystal conducts best. That polarisation's ε₁ first rises through zero at 4.57 eV, but with an ε₂ of 5.6 that is too damped to count as a plasmon. The lowest zero that is sharp, or has little loss, is the plasmon at 12.06 eV.", "For light polarised across c, the ε₂ of the transitions between bands is already over 1 at 0.3 eV, the lowest energy that is looked at, so no onset is given. A clear window, in which it stays under 1 just above the plasmon, is looked for only where the plasmon lies under 5 eV.", "The absorption of a small sphere of it in water has no strong, clear peak between 0.5 and 5 eV, but rises to 58 μm² per μm³ by 5 eV. The sphere's plasmon needs ε₁ near −3.5 and a small ε₂.", "From 2.59 eV to 4.57 eV, ε₁ is negative for one polarisation and positive for another, and that is the widest of several such stretches. But to count as hyperbolic it has to be larger in size than ε₂ in both, and no such range is 0.05 eV wide. Within that stretch it comes nearest at 2.68 eV, where ε is −3.1 + 11i across c and 1.7 + 5.3i along c."]}, "run_times": {"this_property": ["r²SCAN single point with independent-particle optics (10 atoms, 294 k-points, 147-point k-mesh for the optics, 157 bands, k·p interpolation between the k-points): 1.7 min on 4 vCPUs (AMD EPYC)."]}}